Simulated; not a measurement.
{"formula": "Ga8SbAs7", "space_group": "F-43m", "property": "surface energy and band edges", "of": {"face": "(1 1 0)", "terminations": ["Ga4As4, with Ga4SbAs3 at 2.02 Å beneath it as cut", "Ga4SbAs3, with Ga4As4 at 2.02 Å beneath it as cut"]}, "method": {"name": "r²SCAN on a slab, with HSE06 for the band edges that are marked so", "program": "dft", "known_error": "In our tests on ten faces, ionisation energies were on average 0.4 eV off in HSE06 and 0.8 in r²SCAN, and up to 1.1 and 1.7 too low (MgO), and seven faces' affinities 0.3 and 0.4 eV off on average, and up to 0.9 and 1.2; the surface energy is untested."}, "notes": ["The cut breaks 7.5 Ga–As (2.45 to 2.48 Å) and 1.1 Ga–Sb (2.57 Å) bonds per nm², for the two new faces together.", "The slab's two sides differ, so its energy and stress are their means, and any pair of numbers is in the order of the terminations.", "The slab is bare and stoichiometric. A learned potential (PET-OMat) chose its cut and starting positions, from which r²SCAN relaxed it, with its middle held. A reconstruction may have been missed.", "The remaining notes are on the crystal's structure and ground state.", "With spin–orbit coupling a gap in r²SCAN is usually too narrow, so it needn't be nearer the real one than the gap without."], "caution": "The crystal's structure or ground state is in some doubt; see the notes after the results.", "values": {"mean_surface_energy_J_per_m2": 0.66, "ionisation_energy_eV": [4.96, 4.98], "electron_affinity_eV": [4.42, 4.43], "ionisation_energy_hse06_eV": [5.13, 5.15], "electron_affinity_hse06_eV": [4.21, 4.24], "mean_tensile_surface_stress_averaged_over_directions_N_per_m": 0.6, "outer_atoms_move_out_from_slab_middle_A": [{"Ga": {"least": -0.49, "greatest": -0.37}, "As": 0.2}, {"Ga": -0.48, "As": {"least": 0.13, "greatest": 0.23}, "Sb": 0.52}]}, "structure": {"cell": {"a": 11.455}, "sites": [["Ga", "16e", 0.1295, 0.1295, 0.1295], ["Ga", "16e", 0.6247, 0.6247, 0.6247], ["Sb", "4a", 0, 0, 0], ["As", "4b", 0.5, 0.5, 0.5], ["As", "24g", 0.0001, 0.25, 0.25]], "relaxed_in": "r²SCAN", "starting_structure": "an ordered model of a disordered alloy, made by putting other elements into a structure from the Materials Project or the Crystallography Open Database and relaxing it with the learned potential PET-OMat", "slab": {"atoms": 80, "thickness_A": 20.2, "surface_cell": {"a": 8.1, "b": 11.45, "gamma": 90.0}}}, "ground_state": {"method": "r²SCAN", "program": "dft", "energy_above_hull_meV_per_atom": 18, "magnetic_order": "none"}, "notes_on_the_results": {"notes": ["The values leave out spin–orbit coupling, which takes the crystal's gap from 0.55 to 0.41 eV, and can move both band edges.", "The remaining notes are on the crystal's structure and ground state.", "Without spin–orbit coupling, a narrow gap in r²SCAN of a compound of Sb, Te, Hg or Tl can be too wide as well as too narrow."]}, "run_times": {"this_property": ["The learned potential PET-OMat, first guess at the structure, which DFT may not use (16 atoms): 13 s on 4 vCPUs (AMD EPYC).", "The learned potential PET-OMat, screening and relaxations of candidate slabs, 5 runs (at most 128 atoms): from 61 s (1 face) to 2.0 min (7 faces) on 16 vCPUs, summing to 7.2 min.", "r²SCAN single point, 28 runs: from 17 s (48 atoms, 4 k-points, cell with vacuum) to 7.2 min (96 atoms, 28 k-points, cell with vacuum) on 16 vCPUs, summing to 65 min.", "r²SCAN single point, 5 runs: from 36 s (32 atoms, 4 k-points, cell with vacuum) to 80 s (32 atoms, 40 k-points) on 4 vCPUs (AMD EPYC), summing to 4.1 min.", "r²SCAN single point (160 atoms, 16 k-points, cell with vacuum): 13 min on 32 vCPUs (Intel Xeon).", "r²SCAN relaxation in a fixed cell, 4 runs (cell with vacuum): from 50 s (48 atoms, 6 k-points, 5 steps) to 80 s (48 atoms, 9 k-points, 10 steps) on 16 vCPUs, summing to 4.4 min.", "r²SCAN single point with band energies, 2 runs (cell with vacuum): 97 s (48 atoms, 16 k-points, bands at 16 k-points) and 3.2 min (80 atoms, 12 k-points, bands at 14 k-points) on 16 vCPUs (AMD EPYC).", "r²SCAN single point with band energies (16 atoms, 4×4×4 k-mesh, bands at 1 k-point): 11 s on 4 vCPUs (AMD EPYC).", "HSE06 single point (16 atoms, 4×4×4 k-mesh): 40 s on 16 vCPUs (AMD EPYC).", "HSE06 single point, 2 runs (4 k-points, cell with vacuum): 16 min (32 atoms) and 41 min (48 atoms) on 16 vCPUs (AMD EPYC).", "Together these used 44 vCPU-hours.", "These runs were for 9 cuts of its faces together."]}}